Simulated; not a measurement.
{"title": "Selective deposition: binding and first reactions of MoCl₅ [molybdenum pentachloride] on α-cristobalite SiO₂(101) with 4.9 OCH₃ per nm²", "notation": "A star marks what is bound to the surface.", "series": [{"series": "Selective deposition: MoCl₅ [molybdenum pentachloride] on each surface", "what_changes": "the surface"}, {"series": "Selective deposition: each precursor on α-cristobalite SiO₂(101) with 4.9 OCH₃ per nm²", "what_changes": "the precursor"}], "method": {"slab": "The slab was cut from the bulk crystal, with two sheets of tetrahedra. Its lowest layers are held at the bulk's places, and their cut bonds are capped with H. Its top was annealed with the learned potential PET-MAD-S 1.6, and r²SCAN+rVV10 then chose among several forms. For this record DFT relaxed all but the 40 held atoms of the slab's 136 (Si₃₂C₈H₃₂O₆₄), in a periodic cell of 12.86 by 12.86 Å at 99° (1.63 nm²) that is 30 Å high.", "dft": "Plane-wave PAW DFT, with a cutoff of 540 eV (around which the plane waves fade out), the Γ point alone, Gaussian smearing of 0.01 eV and a dipole correction. Each gas is one molecule in a box, at the same cutoff. Structures were converged on r²SCAN+rVV10's own forces, to 0.03 eV/Å unless a doubt says otherwise, by our optimiser, in which a learned potential only chooses the next point. Each energy is then a single point with a search for lower electronic states, magnetic ones included. The values in HSE06-D3(BJ), optB88-vdW and rev-vdW-DF2 are such single points on r²SCAN+rVV10's structures, and not those methods' own minima or saddles. ωB97M-V was run only where r²SCAN+rVV10 gives the slab a gap of over 1.2 eV in all the states concerned.", "search_for_poses": "Poses of the whole molecule were proposed by the learned potential PET-MAD-S 1.6.0 and another learned potential, from 208 starts and by brief heating. DFT relaxed 7 of the lowest. The bound state is the lowest that stayed whole, of those and of the reactions' own starts, and a lower one may exist.", "search_for_reactions": "The sorts of reaction were chosen by rule, from the molecule's groups and the face's sites. Each was searched with the potential PET-MAD (PET-MAD-S 1.6, learned from r²SCAN without spin), with D3(BJ) added, from many docked starts at a few sites of each kind and from the lowest poses, by climbing from half-made bonds and by driving them. A second search with a learned potential proposed further paths. DFT followed the likeliest paths of the likeliest sorts, going by their tops and by how firmly their products are held. A product is its own path's, and a lower one may lie at another site. A saddle has a negative curvature in DFT, and was followed down on both sides. No barrier was searched for between the gas, the bound state and a path's own start. A lower path, or another reaction altogether, may exist.", "warnings": "The optimiser's points go through the program's interface for dynamics, which can warn of a trajectory's energy whenever the search jumps to an unrelated structure. A real change of electronic state at a given structure shows against its single point, and is then listed as a doubt.", "states": "All of these are r²SCAN+rVV10's, unless a key names another method. An atom's number is its place in the cell, and a bonded neighbour is any atom within about 1.3 times the sum of the covalent radii, which at a saddle can be a mere contact. Energies count from the surface before the step, with any arriving gas far away. An imaginary wavenumber is from DFT's curvature along a direction that the optimiser's model gave, so its size is a lower limit. Atoms' moments are Hirshfeld's. A slab's gap and edges are those of the whole thin slab at its k-points, surface states and underside included, so they aren't the material's own. Where a molecule has no bound empty level, its LUMO is a state of its box. The dipole is the whole cell's, and is positive where its positive end is on top. Positions are those of the molecule and the atoms that hold it, with the vacuum along +z."}, "known_errors": ["This method's transition states missed our check against measurements: r²SCAN+rVV10 put 18 of 19, mostly of small molecules on silicon and metals, lower against the gas than experiments do, and was off by 0.38 eV on average (76% of their mean size, or 3.7 decades in a rate at 250 °C), and rev-vdW-DF2 by 0.30 eV (59%). A second check judged r²SCAN+rVV10's mean errors by pass marks that we fixed beforehand. Its measurements are mostly of small molecules, and its desorptions mostly of weakly bound ones, near 200 K. The 55 free-energy barriers to desorption from metals were 22% off, mostly too high, which passes, but is no better than guessing one value for all (rev-vdW-DF2 was 30% off, mostly too low, and misses). Without Au and Ag r²SCAN+rVV10's error is 32%, which would miss. The 31 on bare oxides and graphite were 18% off, which passes (rev-vdW-DF2 was 29% off, and misses). The 20 prefactors of desorption were 1.5 decades off, mostly too high, which only just passes, but is no better than guessing one value for all. The 16 free-energy barriers to a first reaction on metals were 26% off, mostly too low, which misses (rev-vdW-DF2 was 26% off, mostly too low, and misses). The 14 free-energy barriers to a layer's decomposition on metals were 51% off, mostly too high, which misses, and is no better than guessing one value for all (rev-vdW-DF2 was 50% off, and misses). The worst was four times too high, in a perfect layer that left its fragments no free site, and 3 more layers gave no value. The 10 chances that a precursor reacts at a collision were 4.2 decades off, too high in 8, which misses, and is no better than guessing one value for all (rev-vdW-DF2 was 4.0 decades off, too high in 8, and misses). About half of those references are our estimates from the dose that saturates a face, whereas the calculation is for its best site. The 12 chances that H₂ or CH₄ reacts at a collision with a metal were 1.6 decades off, too high in 12, which passes (rev-vdW-DF2 was 1.0 decades off, too high in 10, and passes). The 43 full layers' densities were 27% off, which misses. On metals the outcome was right for 42 of 43 molecules that react on heating, and 18 of 27 that leave whole, which misses. Another 5 of its slowest cases hadn't ended. No rate was checked for a precursor of Mo, Ru or Hf, on a native oxide, or for any precursor on a layer.", "In r²SCAN+rVV10, 39 bound states moved by 0.02 eV on average (1% of the binding), and by 0.2 eV at most. The tops of 34 fastest reactions moved by 0.11 eV (11% of the barrier): four were lower by 0.1 to 0.5 eV, and three were higher, the worst by 0.8 and 1.2 eV. Once a slower reaction's top fell by 0.5 eV, which made it the fastest. Both searches share their potentials and their rules for sites, so they can miss the same path.", "Outside the rates, energies are electronic ones, extrapolated to no smearing, with no zero-point, thermal or entropy terms and no spin–orbit coupling. They hold for this slab and coverage, and the slab's size wasn't varied for this case.", "The face is one ideal slab, without steps, defects or impurities other than any that its description names, and it carries one such molecule in each cell.", "These are calculated steps on ideal slabs, and no forecast of whether or where a film grows, even where the methods agree. A rule that we built on such steps called 22 of 50 published cases of selective deposition rightly (44%), where always saying “no selectivity” gets 25."], "doubts": ["Some of these results are doubtful; see the notes after them."], "binding": {"value": {"quantity": "adsorption energy, which is negative where it binds. With its sign turned it's the barrier to desorption, if none lies in the way of adsorption", "eV": {"r²SCAN+rVV10": -0.82, "HSE06-D3(BJ)": -0.82, "optB88-vdW": -0.89, "rev-vdW-DF2": -0.61}, "agreement": "The slab's 4 methods with dispersion agree on the sign, and span 0.28 eV, or 34% of r²SCAN+rVV10's value."}, "relaxed_poses_above_the_lowest_in_r²SCAN+rVV10_eV": "0.00 (it reacted), 0.03, 0.04, 0.04, 0.04, 0.31, 0.47. These are the relaxations' own energies, before any search for a lower magnetic state.", "held_by": "1 bond between its Mo and the face's O", "shortest_distances_Å": {"its Mo to the face's O": 2.25}, "its_most_stretched_bond": "Mo–Cl, by 3%", "states": {"the surface alone": {"bonded_neighbours_Å": {"Si81": "O78 1.61, O117 1.62, O57 1.62, O85 1.62", "O117": "C121 1.43, Si81 1.62"}, "bader_charges_e": {"Si81": 3.35, "O117": -1.42}, "gap_eV": {"r²SCAN+rVV10": 6.26, "HSE06-D3(BJ)": 7.03}, "band_edges_from_the_vacuum_eV": {"r²SCAN+rVV10": {"highest_filled": -6.72, "lowest_empty": -0.47}, "HSE06-D3(BJ)": {"highest_filled": -7.58, "lowest_empty": -0.55}}, "dipole_e_Å": 0.75}, "the free molecule": {"bonded_neighbours_Å": {"Mo137": "Cl142 2.22, Cl141 2.24, Cl138 2.24, Cl140 2.31, Cl139 2.31"}, "bader_charges_e": {"Mo137": 2.08}, "moments_muB": {"molecule": 1.0, "Mo137": 0.79}, "homo_lumo_gap_eV": {"r²SCAN+rVV10": 0.49, "HSE06-D3(BJ)": 1.66}}, "the bound molecule": {"bonded_neighbours_Å": {"Si81": "O85 1.59, O78 1.60, O57 1.61, O117 1.68", "O117": "C121 1.46, Si81 1.68, Mo137 2.25", "Mo137": "O117 2.25, Cl141 2.26, Cl142 2.29, Cl138 2.31, Cl139 2.31, Cl140 2.33"}, "bader_charges_e": {"Si81": 3.35, "O117": -1.37, "Mo137": 2.17, "sum over the atoms from the gas": -0.11}, "moments_muB": {"cell": 1.0, "Mo137": 0.8}, "gap_eV": {"r²SCAN+rVV10": 0.58, "HSE06-D3(BJ)": 1.7}, "dipole_e_Å": 0.04}}, "vibrations": {"method": "r²SCAN+rVV10, harmonic, with imaginary wavenumbers written as negative", "moving_atoms": "Cl5MoO", "zero_point_energy_less_the_reactants_eV": 0.02, "wavenumbers_per_cm": [820, 639, 390, 380, 375, 363, 355, 281, 199, 181, 178, 171, 144, 128, 97, 92, 82, 77, 46, 42, 27]}, "positions_Å": "O57 5.38 11.11 11.80; O78 3.87 13.12 12.39; Si81 5.22 12.36 12.80; O85 6.50 13.31 12.81; O117 5.07 11.82 14.38; C121 4.54 10.47 14.54; Mo137 5.50 12.98 16.27; Cl138 6.13 10.96 17.16; Cl139 7.69 13.28 15.62; Cl140 3.29 12.51 16.85; Cl141 5.81 14.21 18.14; Cl142 4.75 14.77 15.03"}, "reactions": [{"sort": "a swap of its Cl for the face's OMe", "equation": "OMe* + MoCl₅ → Cl* + MoCl₄(OMe)", "outcome": "All the structures that it had calculated, on any proposed path, were then linked to their near neighbours. The top that is given is the highest structure on the lowest such chain from the whole molecule to a product of this sort, perhaps at another site. That product lies at about -0.7 eV in r²SCAN+rVV10, but the products that are given are the first search's. Any doubts or notes on a saddle or a path are the first search's.", "doubts": ["Its top is the highest structure on the lowest way through all that DFT's search calculated, and may be no true saddle."], "values": [{"quantity": "barrier, from the bound molecule to the approximate top", "eV": {"r²SCAN+rVV10": 1.23, "HSE06-D3(BJ)": 1.22, "optB88-vdW": 1.24, "rev-vdW-DF2": 1.19}, "agreement": "The slab's 4 methods with dispersion span 0.05 eV, or 4% of r²SCAN+rVV10's value."}, {"quantity": "energy of the approximate top, from the reactants apart", "eV": {"r²SCAN+rVV10": 0.41, "HSE06-D3(BJ)": 0.4, "optB88-vdW": 0.35, "rev-vdW-DF2": 0.58}, "agreement": "The slab's 4 methods with dispersion agree on the sign, and span 0.23 eV, or 56% of r²SCAN+rVV10's value."}, {"quantity": "reaction energy with all the products on the surface, from the reactants apart", "eV": {"r²SCAN+rVV10": -0.69, "HSE06-D3(BJ)": -0.77, "optB88-vdW": -0.77, "rev-vdW-DF2": -0.56}, "agreement": "The slab's 4 methods with dispersion agree on the sign, and span 0.21 eV, or 30% of r²SCAN+rVV10's value."}, {"quantity": "reaction energy with the by-product in the gas, from the reactants apart", "eV": {"r²SCAN+rVV10": -0.02, "HSE06-D3(BJ)": -0.05, "optB88-vdW": 0.06, "rev-vdW-DF2": 0.01}, "agreement": "The slab's 4 methods with dispersion disagree on the sign, and span 0.11 eV."}, {"quantity": "desorption energy of the by-product, which includes the surface's relaxation afterwards, with no barrier searched for", "eV": {"r²SCAN+rVV10": 0.68, "HSE06-D3(BJ)": 0.72, "optB88-vdW": 0.82, "rev-vdW-DF2": 0.58}, "agreement": "The slab's 4 methods with dispersion agree on the sign, and span 0.24 eV, or 35% of r²SCAN+rVV10's value."}], "states": [{"state": "the approximate top", "lengths_Å": {"Mo137–O117": 2.17, "Cl138–Si81": 2.61, "O117–Si81": 1.77, "Mo137–Cl138": 2.38}, "bonded_neighbours_Å": {"Si81": "O85 1.61, O78 1.63, O57 1.64, O117 1.77, Cl138 2.61", "O117": "C121 1.45, Si81 1.77, Mo137 2.17", "Mo137": "O117 2.17, Cl141 2.26, Cl140 2.29, Cl142 2.30, Cl139 2.33, Cl138 2.38", "Cl138": "Mo137 2.38, Si81 2.61"}, "bader_charges_e": {"Si81": 3.31, "O117": -1.31, "Mo137": 2.18, "Cl138": -0.53}, "moments_muB": {"cell": 1.0, "Mo137": 0.8}, "gap_eV": {"r²SCAN+rVV10": 0.49, "HSE06-D3(BJ)": 1.64}, "dipole_e_Å": 0.31}, {"state": "the path's end", "is": "a minimum", "energy_eV": -0.69, "lengths_Å": {"Mo137–O119": 1.81, "Cl139–Si83": 2.07, "O119–Si83": 4.73, "Mo137–Cl139": 2.87}, "bonded_neighbours_Å": {"Si83": "O77 1.60, O87 1.60, O59 1.60, Cl139 2.07", "O119": "C123 1.41, Mo137 1.81", "Mo137": "O119 1.81, Cl140 2.24, Cl142 2.28, Cl138 2.33, Cl141 2.36, Cl139 2.87", "Cl139": "Si83 2.07, Mo137 2.87"}, "bader_charges_e": {"Si83": 3.3, "O119": -1.0, "Mo137": 2.21, "Cl139": -0.75}, "moments_muB": {"cell": 1.0, "Mo137": 0.79}, "gap_eV": {"r²SCAN+rVV10": 1.04, "HSE06-D3(BJ)": 2.23}, "dipole_e_Å": -0.01}, {"state": "the surface after the step", "is": "a minimum", "lengths_Å": {"Cl139–Si83": 2.03}, "bonded_neighbours_Å": {"Si83": "O77 1.61, O59 1.61, O87 1.61, Cl139 2.03", "Cl139": "Si83 2.03"}, "bader_charges_e": {"Si83": 3.3, "Cl139": -0.79}, "gap_eV": {"r²SCAN+rVV10": 6.24, "HSE06-D3(BJ)": 7.15}, "band_edges_from_the_vacuum_eV": {"r²SCAN+rVV10": {"highest_filled": -6.88, "lowest_empty": -0.64}, "HSE06-D3(BJ)": {"highest_filled": -7.74, "lowest_empty": -0.59}}, "dipole_e_Å": 0.54}], "positions_Å": {"the approximate top": "O57 5.45 11.09 11.93; O78 4.05 13.10 12.34; Si81 5.33 12.34 12.99; Si83 9.05 9.13 12.80; O85 6.71 13.16 12.84; O117 4.97 12.90 14.63; O119 8.79 8.52 14.28; C121 4.89 14.35 14.70; C123 9.09 9.22 15.48; H127 8.59 8.71 16.30; H131 10.17 9.23 15.66; H135 8.72 10.25 15.45; Mo137 5.53 11.88 16.45; Cl138 5.89 10.39 14.64; Cl139 7.62 12.83 16.07; Cl140 3.36 11.15 16.57; Cl141 6.32 10.43 18.00; Cl142 4.99 13.65 17.83", "the surface after the step": "O57 5.37 11.08 11.79; O78 3.90 13.11 12.40; Si81 5.23 12.29 12.86; Si83 8.93 9.10 12.80; O85 6.51 13.27 12.84; O117 5.14 11.81 14.39; C121 4.31 10.80 14.94; Cl139 8.66 8.36 14.67"}}, {"sort": "scission of its Mo–Cl bond", "equation": "MoCl₅ → MoCl₄* + Cl*, opening one of the face's Si–O bonds", "reacting_bonds": {"where_the_path's_search_began": "with the molecule's Mo brought to an O atom bonded to two Si, and its Cl to a Si atom bonded to four O, across the bond between those", "bonds_to_form": ["Mo137–O85", "Cl139–Si61"], "bonds_to_break": ["Mo137–Cl139", "O85–Si61"]}, "outcome": "One saddle was found on the path. Another proposed path has a saddle 0.45 eV lower in r²SCAN+rVV10, but was passed over, as its product was poorer or its other stages higher or not found.", "doubts": ["Some of these results are doubtful; see the notes after them."], "values": [{"quantity": "barrier, from the bound molecule to the highest saddle", "eV": {"HSE06-D3(BJ)": 3.07, "optB88-vdW": 2.93, "rev-vdW-DF2": 2.92}}, {"quantity": "energy of the highest saddle, from the reactants apart", "eV": {"HSE06-D3(BJ)": 2.25, "optB88-vdW": 2.04, "rev-vdW-DF2": 2.3}}, {"quantity": "reaction energy with all the products on the surface, from the reactants apart", "eV": {"r²SCAN+rVV10": 0.98, "HSE06-D3(BJ)": 0.94, "optB88-vdW": 0.98, "rev-vdW-DF2": 1.24}, "agreement": "The slab's 4 methods with dispersion agree on the sign, and span 0.30 eV, or 31% of r²SCAN+rVV10's value."}], "notes": ["HSE06-D3(BJ)'s values are less sure, since the program warned of the path's end (dispersion reference change)."], "states": [{"state": "the saddle", "is": "a saddle", "lengths_Å": {"Mo137–O85": 2.12, "Cl139–Si61": 2.17, "Mo137–Cl139": 2.7, "O85–Si61": 2.31}, "angles_deg": {"Cl139–Mo137–O85": 62, "Si61–O85–Mo137": 112, "Mo137–Cl139–Si61": 98, "O85–Si61–Cl139": 69}, "imaginary_wavenumber_per_cm": 128, "bonded_neighbours_Å": {"Si61": "O72 1.61, O65 1.63, O45 1.64, Cl139 2.17", "O85": "Si81 1.61, Mo137 2.12", "Cl139": "Si61 2.17, Mo137 2.70"}, "bader_charges_e": {"Si61": 3.27, "O85": -1.43, "Mo137": 2.2, "Cl139": -0.69, "sum over the atoms from the gas": -0.33}, "moments_muB": {"cell": 1.0, "Mo137": 0.82}, "gap_eV": {"r²SCAN+rVV10": 0.6, "HSE06-D3(BJ)": 1.74}, "dipole_e_Å": 0.15, "other_bonds_since_the_reactants": "O117–Mo137 formed"}, {"state": "the path's end", "is": "a minimum", "energy_eV": 0.99, "lengths_Å": {"Mo137–O85": 1.84, "Cl139–Si61": 2.03, "Mo137–Cl139": 4.01, "O85–Si61": 3.45}, "bonded_neighbours_Å": {"Si61": "O72 1.61, O65 1.62, O45 1.62, Cl139 2.03", "O85": "Si81 1.66, Mo137 1.84", "Mo137": "O85 1.84, O117 2.38, Cl138 2.26, Cl140 2.28, Cl141 2.33, Cl142 2.35", "Cl139": "Si61 2.03"}, "bader_charges_e": {"Si61": 3.29, "O85": -1.24, "Mo137": 2.25, "Cl139": -0.77, "sum over the atoms from the gas": -0.47}, "moments_muB": {"cell": 1.0, "Mo137": 0.79}, "gap_eV": {"r²SCAN+rVV10": 0.94, "HSE06-D3(BJ)": 2.15}, "dipole_e_Å": -0.01, "other_bonds_since_the_reactants": "O117–Mo137 formed"}], "notes_on_the_results": {"doubts": ["Another proposed path, which might be lower, came to nothing in DFT. The path has a hump, at which no saddle was found."]}}], "other_sorts_that_were_searched": [{"sort": "a reaction in which the face's O–C bond parts", "equation": "MoCl₅ → MoCl₅(CH₃)*, with what it took from the face in brackets", "outcome": "A proposed pose had this reaction, but DFT found no way to it from the gas."}], "rates": {"about": "Rates are by transition-state theory, from each named method's energies on r²SCAN+rVV10's structures, with a value for each temperature. The spread is the range of the methods' logarithms. rev-vdW-DF2 and optB88-vdW are close kin, so their agreement shows little. Gases are ideal, with their translation, rigid rotation, symmetry number and spin. Calculated vibrations are r²SCAN+rVV10's harmonic ones, of the whole molecule and of the surface's light atoms that it engages. A small imaginary one counts as real, and any under 50 cm⁻¹ is raised to that. Estimated vibrations come from a rule of ours, which turns a gas's rigid motions into soft vibrations and is fitted to calculated ones, so their prefactors are only typical ones. On 919 calculated states, most of them outside that fit, it misses the free energy's thermal part by 12% on average (about 13-fold in a rate at 280 °C), and by far more with bulky ligands, so it's shifted to match a like calculated state where there is one. Every site is taken to cover 0.2 nm², to match the calculated one, to ignore its neighbours and to trap each molecule that strikes it while it's empty. Desorption follows from that by detailed balance. “At once” marks a constant over kT/h, about 10¹³ s⁻¹, where this theory fails and no spread is given. A reaction's rate is how fast an unreacted site is converted for good, if that were its only reaction. A product can fall back until its by-product leaves, or until a further step uses it up, which is assumed to take a second. Only the time that a site spends unreacted is counted, so a rate can exceed that step's. The rate includes the wait for a molecule, so it can't exceed the collisions, and methods that all reach that limit may still differ on the barrier. Tunnelling, other conformers and a weakly bound molecule's free gliding are left out, so the spread isn't the whole error. These are single steps on an ideal face, and not rates of growth.", "celsius": [150, 250, 350, 450], "gas_pressure_Pa": 10, "log10_collisions_with_a_site_per_second": [4.2, 4.1, 4.1, 4.1], "the_whole_molecule": {"vibrations": "calculated", "entropy_of_adsorption_J_per_mol_K_at_250_C_and_1_bar": -187, "desorption": {"log10_prefactor_per_second_at_250_C": 17.7, "arrhenius_activation_energy_eV_at_250_C": {"r²SCAN+rVV10": 0.71, "rev-vdW-DF2": 0.5, "optB88-vdW": 0.78, "HSE06-D3(BJ)": 0.71}, "log10_rate_constant_per_second": {"r²SCAN+rVV10": [9.2, 10.8, 11.9, 12.7], "rev-vdW-DF2": [11.7, 12.8, "at once", "at once"], "optB88-vdW": [8.4, 10.2, 11.4, 12.2], "HSE06-D3(BJ)": [9.2, 10.8, 11.9, 12.7], "spread": [3.3, 2.6, null, null]}}, "log10_share_of_sites_taken_if_it_did_not_react": {"r²SCAN+rVV10": [-5.0, -6.7, -7.8, -8.6], "rev-vdW-DF2": [-7.5, -8.7, -9.5, -10.0], "optB88-vdW": [-4.2, -6.0, -7.2, -8.1], "HSE06-D3(BJ)": [-5.0, -6.7, -7.8, -8.6], "spread": [3.3, 2.7, 2.3, 1.9]}}, "reactions": [{"equation": "OMe* + MoCl₅ → Cl* + MoCl₄(OMe)", "note": "An approximate top stands in for its transition state, so its rate is rough.", "vibrations": "calculated and estimated", "over_its_transition_state_from_the_bound_molecule": {"log10_prefactor_per_second_at_250_C": 11.5, "arrhenius_activation_energy_eV_at_250_C": {"r²SCAN+rVV10": 1.23, "rev-vdW-DF2": 1.18, "optB88-vdW": 1.24, "HSE06-D3(BJ)": 1.22}, "log10_rate_constant_per_second": {"r²SCAN+rVV10": [-3.1, -0.3, 1.6, 3.0], "rev-vdW-DF2": [-2.6, 0.1, 1.9, 3.3], "optB88-vdW": [-3.3, -0.4, 1.5, 2.9], "HSE06-D3(BJ)": [-3.0, -0.2, 1.7, 3.0], "spread": [0.7, 0.5, 0.4, 0.4]}}, "log10_reverse_rate_constant_per_second": {"r²SCAN+rVV10": [-2.0, 0.5, 2.2, 3.4], "rev-vdW-DF2": [-2.4, 0.2, 1.9, 3.2], "optB88-vdW": [-2.2, 0.3, 2.1, 3.3], "HSE06-D3(BJ)": [-2.9, -0.2, 1.6, 2.9], "spread": [0.9, 0.7, 0.6, 0.5]}, "desorption_of_its_by_product": {"log10_rate_constant_per_second": {"r²SCAN+rVV10": [11.8, "at once", "at once", "at once"], "rev-vdW-DF2": ["at once", "at once", "at once", "at once"], "optB88-vdW": [10.2, 11.8, 12.9, "at once"], "HSE06-D3(BJ)": [11.3, 12.7, "at once", "at once"]}}, "log10_chance_that_a_colliding_molecule_reacts_before_it_leaves": {"r²SCAN+rVV10": [-11.1, -10.3, -9.7], "rev-vdW-DF2": [-14.2, -12.7, -11.7, -10.9], "optB88-vdW": [-11.6, -10.6, -9.9, -9.3], "HSE06-D3(BJ)": [-12.2, -11.1, -10.3, -9.7]}, "log10_rate_per_site_per_second_if_it_were_the_only_reaction": {"r²SCAN+rVV10": [-8.1, -7.0, -6.2, -5.6], "rev-vdW-DF2": [-10.1, -8.6, -7.6, -6.8], "optB88-vdW": [-7.4, -6.5, -5.8, -5.2], "HSE06-D3(BJ)": [-8.0, -6.9, -6.2, -5.6], "spread": [2.7, 2.1, 1.8, 1.6]}}, {"equation": "MoCl₅ → MoCl₄* + Cl*, opening one of the face's Si–O bonds", "note": "By r²SCAN+rVV10 at 250 °C its product mostly falls back, so its rate rests on the assumed further step, and would be higher if that is quicker.", "vibrations": "calculated and estimated", "over_its_transition_state_from_the_bound_molecule": {"log10_prefactor_per_second_at_250_C": 11.5, "log10_rate_constant_per_second": {"rev-vdW-DF2": [-23.2, -16.5, -12.0, -8.8], "optB88-vdW": [-23.3, -16.6, -12.1, -8.9], "HSE06-D3(BJ)": [-25.0, -18.0, -13.3, -9.8]}}, "log10_rate_per_site_per_second_if_it_were_the_only_reaction": {"r²SCAN+rVV10": [-25.2, -22.4], "rev-vdW-DF2": [-30.9, -27.7, -25.7, -24.2], "optB88-vdW": [-27.7, -25.1, -23.5, -22.4], "HSE06-D3(BJ)": [-30.0, -25.0, -23.2, -22.1]}}]}, "notes_on_the_results": {"doubts": ["D3's coefficients for Mo switch near these structures, by a step of about 0.08 eV for each such atom, so HSE06-D3(BJ)'s values are less sure."]}, "run_times": ["placing of the adsorbate's starts, by geometry alone: 3 s on 4 vCPUs (Intel Xeon).", "relaxations with a learned potential, and not DFT, 2 runs (142 atoms): 1 to 46 s each on one shared H100.", "anneals by molecular dynamics, and relaxations with a learned potential, and not DFT, 4 runs (132 to 142 atoms): 38 to 77 s each on one shared H100.", "search for poses with the learned potential PET-MAD-S 1.6.0 and D3 (142 atoms): 1,827 s on 16 vCPUs (AMD EPYC).", "r²SCAN+rVV10 relaxation, with the learned potential PET-MAD choosing the steps, 15 runs (132 to 142 atoms): 93 to 1,196 s each on 16 vCPUs (AMD EPYC, Intel Xeon).", "r²SCAN+rVV10 single point, with a search for lower electronic states, 16 runs (132 to 142 atoms): 64 to 743 s each on 16 vCPUs (AMD EPYC, Intel Xeon).", "r²SCAN+rVV10 relaxation of a molecule in the DFT code, with the learned potential PET-MAD choosing the steps (6 atoms): 104 s on 8 vCPUs (AMD EPYC).", "r²SCAN+rVV10 single point of a molecule in the DFT code, with a search for lower electronic states (6 atoms): 59 s on 8 vCPUs (AMD EPYC).", "search for the step's paths with the learned potential PET-MAD and D3(BJ), 2 runs (142 atoms): 4,659 to 9,292 s each on 16 vCPUs (AMD EPYC).", "first guesses at the step's saddles with the learned potential PET-MAD and D3(BJ), 2 runs (142 atoms): 417 to 657 s each on 16 vCPUs (AMD EPYC, Intel Xeon).", "searches for saddles and their ends with a learned potential, and not DFT, 6 runs (142 atoms): 14 to 320 s each on one shared H100.", "turning groups about their bonds, with no energies, 2 runs: 3 to 4 s each on 4 vCPUs (AMD EPYC).", "checks of the proposed structures with the learned potential PET-MAD and D3(BJ), 2 runs (142 atoms): 465 to 618 s each on 8 vCPUs (AMD EPYC).", "r²SCAN+rVV10 search for saddles and their ends in the DFT code, with the learned potential PET-MAD choosing the steps, 3 runs (142 atoms): 7,251 to 16,851 s each on 32 vCPUs (AMD EPYC).", "r²SCAN+rVV10 relaxation of a molecule in the DFT code, with the learned potential PET-MAD choosing the steps (10 atoms): 150 s on 16 vCPUs (AMD EPYC).", "r²SCAN+rVV10 single point of a molecule in the DFT code, with a search for lower electronic states (10 atoms): 89 s on 16 vCPUs (Intel Xeon).", "rev-vdW-DF2 single point of a molecule in the DFT code, with a search for lower electronic states (6 atoms): 35 s on 8 vCPUs (AMD EPYC).", "optB88-vdW single point of a molecule in the DFT code, with a search for lower electronic states (6 atoms): 36 s on 8 vCPUs (AMD EPYC).", "HSE06-D3(BJ) single point of a molecule in the DFT code, with a search for lower electronic states (6 atoms): 16 s on one H200.", "rev-vdW-DF2 single point of a molecule in the DFT code, with a search for lower electronic states (10 atoms): 43 s on 16 vCPUs (AMD EPYC).", "optB88-vdW single point of a molecule in the DFT code, with a search for lower electronic states (10 atoms): 41 s on 16 vCPUs (AMD EPYC).", "HSE06-D3(BJ) single point of a molecule in the DFT code, with a search for lower electronic states (10 atoms): 46 s on 16 vCPUs (AMD EPYC).", "rev-vdW-DF2 single point, with a search for lower electronic states, 4 runs (136 to 142 atoms): 118 to 402 s each on 16 vCPUs (AMD EPYC, Intel Xeon).", "optB88-vdW single point, with a search for lower electronic states, 4 runs (136 to 142 atoms): 70 to 528 s each on 16 vCPUs (Intel Xeon).", "HSE06-D3(BJ) single point, with a search for lower electronic states, 4 runs (136 to 142 atoms): 189 to 1,606 s each on 16 vCPUs (AMD EPYC, Intel Xeon).", "rev-vdW-DF2 single points on 4 structures in the DFT code, with a search for lower electronic states (142 atoms): 456 s on 16 vCPUs (AMD EPYC).", "optB88-vdW single points on 4 structures in the DFT code, with a search for lower electronic states (142 atoms): 1,367 s on 16 vCPUs (Intel Xeon).", "HSE06-D3(BJ) single points on 4 structures in the DFT code, with a search for lower electronic states (142 atoms): 1,802 s on 16 vCPUs (AMD EPYC).", "rev-vdW-DF2 single points on 3 structures in the DFT code, with a search for lower electronic states (142 atoms): 357 s on 16 vCPUs (AMD EPYC).", "optB88-vdW single points on 3 structures in the DFT code, with a search for lower electronic states (142 atoms): 664 s on 16 vCPUs (Intel Xeon).", "HSE06-D3(BJ) single points on 3 structures in the DFT code, with a search for lower electronic states (142 atoms): 3,687 s on 16 vCPUs (Intel Xeon).", "r²SCAN+rVV10 force constants by finite differences in the DFT code, 8 runs (10 to 142 atoms): 121 to 5,714 s each on 16 vCPUs (Intel Xeon).", "r²SCAN+rVV10 force constants by finite differences in the DFT code (6 atoms): 446 s on 8 vCPUs (AMD EPYC)."]}